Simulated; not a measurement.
{"material": "amorphous Ta₀.₇Si₀.₃O₂.₃₅ on InGaAs₂", "family": "amorphous insulators on silicon, germanium and other cubic channels", "design": {"channel": "InGaAs2", "host": "Ta", "guest": "Si", "share": 0.3, "nitrogen": 0}, "what": "one periodic stack of amorphous Ta₀.₇Si₀.₃O₂.₃₅ and InGaAs₂(001), with two interfaces", "formula": "Ga24In24Ta30As40O113Si13", "method": "A stack is periodic, with two abrupt interfaces on InGaAs₂(001), and has no native oxide, interlayer, hydrogen or fixed charge. Both of the channel's faces end in Ga and In. The insulator has just enough extra anions to take the electrons of the faces' cut bonds. The channel is an unstrained, ordered cell of eight atoms, and not a random alloy. The insulator was melted and quenched between the faces by the learned potential PET-MAD, with every mass set to 25 u, under restraints that keep the channel whole, its back bonds free of anions, the anions apart and the film unpolarised. Then r²SCAN relaxed it for up to about eight steps at one k-point, with the channel's inner planes held, and lined up the two sides by the potentials at their atoms. The insulator's edges are medians over 6 cells of the glass alone, which PET-MAD quenched and r²SCAN relaxed. They are from PBE0 with 1/ε∞ of exact exchange, in one snapshot of PET-MAD's zero-point and 300 K vibrations. The channel's edges are HSE06's at r²SCAN's lattice, with the valence edge raised as spin–orbit coupling raises r²SCAN's. The code is our DFT code, but for the channel's lattice and spin–orbit shift and the glass's ε∞, which are VASP's.", "check_against_measurements": {"summary": "This method failed its check, against internal photoemission from one group on 12 channels and photoemission from seven groups on silicon. Between channels, a change in the insulator's conduction edge over the channel's valence edge was 0.68 eV off (root mean square), where 0.5 was allowed and predicting no change gives 0.70. A change of insulator was 0.69 eV off for electrons, against 0.64, and 0.87 for holes, against 0.92. Without silica, both were about twice as far off as predicting no change. Against internal photoemission, the conduction edges of insulators other than silica lay 0.5 eV too low on silicon, on average, and 0.5 eV too high on germanium. Barriers for holes were 0.7 eV too high on average, and Al₂O₃'s and HfO₂'s on silicon 0.9 to 2.3 eV too high. Nine of the alloy channels weren't compared, SiGe among them. The channel's gap, which the barrier for electrons subtracts, is unchecked, as are the density, the permittivity and the bonds.", "properties": {}}, "caveats": ["The potential feels no long-range field, and it sets where the ions near the interface end up, and so the interface's dipole. Melting eight pairs again in r²SCAN moved their mean barriers by up to 0.7 eV, and the standard errors leave that out.", "A stack has a gap if r²SCAN gives it over 0.3 eV at its one k-point. The others are averaged in, and the mean is unsound if they are the majority.", "By our own rule, a cell is partly crystallised if its cations' strongest Bragg peak is over half a perfect crystal's. Glassy ones have 0.15 to 0.4 of it, and some lie between.", "The hybrid's gaps of these glasses can miss those of real films by about 2 eV either way. Silica's is 9.9 eV against a measured 8.9 (Afanas'ev and Stesmans, 2000)."], "this_stack": {"electron_barrier_ev": 1.807, "hole_barrier_ev": 3.86, "r2scan_gap_at_one_k_point_ev": 1.438}, "mean_of_all_stacks": {"electron_barrier_ev": 2.303, "hole_barrier_ev": 3.362, "percent_with_a_gap": 100.0}, "partly_crystallised": false, "strongest_bragg_peak_of_the_cations": 0.197, "mean_atom_of_the_channel_faces": {"bonds_to_insulator_anions": 2.125, "bonds_to_insulator_cations": 0.062, "bonds_along_the_face": 0.0, "share_with_under_four_bonds": 0.0}, "largest_force_left_ev_angstrom": 0.128, "quench_ps": 13.8, "structure_from_learned_potential": {"lattice_angstrom": [[11.782, 0.0, 0.0], [0.0, 11.782, 0.0], [0.0, 0.0, 34.28]], "sites_fractional": [["Ga", 0.0326, 0.0418, 0.419], ["In", 0.255, 0.2775, 0.4214], ["Ga", 0.9742, 0.5096, 0.4358], ["In", 0.295, 0.8019, 0.4322], ["Ga", 0.4979, 0.0092, 0.4124], ["In", 0.7199, 0.2026, 0.4399], ["Ga", 0.4715, 0.4748, 0.4363], ["In", 0.7806, 0.8014, 0.4403], ["As", 0.0988, 0.3912, 0.3852], ["As", 0.3809, 0.1437, 0.3785], ["As", 0.1198, 0.8722, 0.389], ["As", 0.395, 0.635, 0.3927], ["As", 0.6075, 0.3589, 0.3921], ["As", 0.8858, 0.148, 0.3856], ["As", 0.6333, 0.8795, 0.3848], ["As", 0.8797, 0.6464, 0.3922], ["Ga", 0.005, 0.2585, 0.3416], ["In", 0.2466, 0.9989, 0.3431], ["Ga", 0.0015, 0.7496, 0.3449], ["In", 0.2532, 0.5103, 0.3468], ["Ga", 0.5084, 0.2578, 0.3407], ["In", 0.7618, 0.011, 0.3429], ["Ga", 0.5078, 0.7511, 0.3447], ["In", 0.7464, 0.4995, 0.3494], ["As", 0.1151, 0.125, 0.3007], ["As", 0.385, 0.375, 0.3007], ["As", 0.1151, 0.625, 0.3007], ["As", 0.385, 0.875, 0.3007], ["As", 0.6151, 0.125, 0.3007], ["As", 0.885, 0.375, 0.3007], ["As", 0.6151, 0.625, 0.3007], ["As", 0.885, 0.875, 0.3007], ["Ga", 0.0, 0.0, 0.2578], ["In", 0.25, 0.25, 0.2578], ["Ga", 0.0, 0.5, 0.2578], ["In", 0.25, 0.75, 0.2578], ["Ga", 0.5, 0.0, 0.2578], ["In", 0.75, 0.25, 0.2578], ["Ga", 0.5, 0.5, 0.2578], ["In", 0.75, 0.75, 0.2578], ["As", 0.1151, 0.375, 0.2148], ["As", 0.385, 0.125, 0.2148], ["As", 0.1151, 0.875, 0.2148], ["As", 0.385, 0.625, 0.2148], ["As", 0.6151, 0.375, 0.2148], ["As", 0.885, 0.125, 0.2148], ["As", 0.6151, 0.875, 0.2148], ["As", 0.885, 0.625, 0.2148], ["Ga", 0.0, 0.25, 0.1718], ["In", 0.25, 0.0, 0.1718], ["Ga", 0.0, 0.75, 0.1718], ["In", 0.25, 0.5, 0.1718], ["Ga", 0.5, 0.25, 0.1718], ["In", 0.75, 0.0, 0.1718], ["Ga", 0.5, 0.75, 0.1718], ["In", 0.75, 0.5, 0.1718], ["As", 0.1151, 0.125, 0.1289], ["As", 0.385, 0.375, 0.1289], ["As", 0.1151, 0.625, 0.1289], ["As", 0.385, 0.875, 0.1289], ["As", 0.6151, 0.125, 0.1289], ["As", 0.885, 0.375, 0.1289], ["As", 0.6151, 0.625, 0.1289], ["As", 0.885, 0.875, 0.1289], ["Ga", 0.9995, 0.9977, 0.085], ["In", 0.246, 0.2527, 0.0863], ["Ga", 0.0039, 0.5036, 0.0822], ["In", 0.2516, 0.7452, 0.0838], ["Ga", 0.498, 0.9978, 0.0879], ["In", 0.7612, 0.244, 0.0862], ["Ga", 0.5101, 0.492, 0.0902], ["In", 0.7479, 0.7565, 0.0835], ["As", 0.1247, 0.3734, 0.0382], ["As", 0.3826, 0.1218, 0.0462], ["As", 0.1228, 0.884, 0.0412], ["As", 0.3891, 0.5984, 0.0488], ["As", 0.64, 0.3909, 0.0473], ["As", 0.8834, 0.1169, 0.0392], ["As", 0.5955, 0.8741, 0.0423], ["As", 0.8909, 0.6402, 0.0389], ["Ga", 0.0264, 0.2252, 0.999], ["In", 0.2392, 0.023, 0.9964], ["Ga", 0.0046, 0.7744, 0.9955], ["In", 0.316, 0.4421, 0.9995], ["Ga", 0.5142, 0.2547, 0.0177], ["In", 0.6991, 0.0337, 0.0024], ["Ga", 0.4864, 0.7197, 0.0023], ["In", 0.7237, 0.553, 0.9972], ["O", 0.4339, 0.4549, 0.5956], ["O", 0.9472, 0.2387, 0.5784], ["O", 0.9708, 0.8092, 0.6483], ["Ta", 0.7191, 0.4475, 0.4971], ["O", 0.7811, 0.049, 0.4602], ["O", 0.314, 0.9854, 0.9417], ["O", 0.1131, 0.7279, 0.9609], ["Ta", 0.4639, 0.0434, 0.4949], ["O", 0.5981, 0.5911, 0.7358], ["O", 0.1373, 0.1473, 0.9759], ["O", 0.1315, 0.3441, 0.6007], ["O", 0.5895, 0.4931, 0.4713], ["O", 0.5703, 0.6878, 0.861], ["O", 0.8649, 0.1006, 0.8056], ["O", 0.9711, 0.0621, 0.645], ["Ta", 0.5642, 0.2699, 0.9332], ["O", 0.5976, 0.3361, 0.7461], ["O", 0.3606, 0.782, 0.8364], ["Ta", 0.0278, 0.456, 0.772], ["O", 0.2867, 0.3589, 0.5432], ["Ta", 0.336, 0.0747, 0.8989], ["Ta", 0.7604, 0.6028, 0.7462], ["O", 0.8506, 0.2441, 0.8751], ["Ta", 0.387, 0.1181, 0.7057], ["Ta", 0.5904, 0.4269, 0.5999], ["O", 0.3751, 0.732, 0.9062], ["O", 0.9252, 0.6518, 0.8528], ["O", 0.9544, 0.4197, 0.8235], ["O", 0.7538, 0.2987, 0.801], ["O", 0.383, 0.5261, 0.7328], ["O", 0.6529, 0.7517, 0.4755], ["O", 0.8356, 0.0823, 0.932], ["O", 0.0639, 0.3994, 0.5313], ["Ta", 0.814, 0.8226, 0.6295], ["O", 0.7734, 0.1385, 0.6134], ["O", 0.3592, 0.9364, 0.7105], ["O", 0.0878, 0.923, 0.7166], ["O", 0.5669, 0.9858, 0.5965], ["Ta", 0.4592, 0.1105, 0.5966], ["O", 0.4318, 0.0233, 0.8598], ["O", 0.7807, 0.782, 0.8963], ["Si", 0.7181, 0.8785, 0.7167], ["Ta", 0.5343, 0.8325, 0.6024], ["O", 0.647, 0.575, 0.5991], ["O", 0.5803, 0.8795, 0.7119], ["O", 0.1976, 0.0896, 0.8705], ["O", 0.122, 0.1855, 0.5414], ["Ta", 0.0489, 0.5527, 0.8602], ["Ta", 0.1914, 0.9418, 0.5745], ["O", 0.2566, 0.565, 0.5299], ["O", 0.0702, 0.2069, 0.8235], ["O", 0.7088, 0.3416, 0.9387], ["Ta", 0.5631, 0.5073, 0.8612], ["O", 0.8303, 0.6966, 0.5939], ["Ta", 0.2905, 0.4237, 0.7051], ["O", 0.7277, 0.2918, 0.4906], ["O", 0.3574, 0.2812, 0.7064], ["O", 0.1692, 0.1064, 0.4343], ["Ta", 0.2126, 0.9521, 0.7493], ["O", 0.531, 0.3971, 0.8974], ["O", 0.1933, 0.9812, 0.5209], ["Ta", 0.164, 0.1188, 0.4923], ["Ta", 0.2534, 0.6807, 0.9407], ["O", 0.7553, 0.9553, 0.7533], ["O", 0.4535, 0.7133, 0.7747], ["O", 0.7774, 0.8265, 0.821], ["Ta", 0.1956, 0.4354, 0.4987], ["O", 0.3435, 0.7468, 0.9804], ["O", 0.4505, 0.0934, 0.6572], ["Si", 0.3622, 0.8049, 0.7907], ["Si", 0.8774, 0.0048, 0.4893], ["O", 0.123, 0.5335, 0.8098], ["O", 0.3346, 0.4199, 0.4574], ["O", 0.6389, 0.7531, 0.5545], ["O", 0.464, 0.688, 0.5084], ["O", 0.742, 0.6145, 0.7994], ["O", 0.7649, 0.5737, 0.5319], ["O", 0.6038, 0.0081, 0.8115], ["O", 0.7249, 0.3649, 0.6334], ["O", 0.4175, 0.7563, 0.5771], ["O", 0.9641, 0.3082, 0.7629], ["Ta", 0.457, 0.0865, 0.8063], ["O", 0.8399, 0.5199, 0.9521], ["Ta", 0.8081, 0.9158, 0.9266], ["O", 0.3455, 0.2284, 0.6089], ["O", 0.72, 0.5402, 0.8745], ["O", 0.8638, 0.0567, 0.5335], ["O", 0.8824, 0.8693, 0.4832], ["O", 0.5733, 0.2378, 0.609], ["O", 0.8457, 0.4743, 0.4639], ["Ta", 0.6525, 0.3732, 0.6955], ["O", 0.4801, 0.1091, 0.7485], ["O", 0.4561, 0.3421, 0.976], ["O", 0.6747, 0.2162, 0.6805], ["Si", 0.727, 0.6459, 0.5686], ["O", 0.2361, 0.0982, 0.7247], ["O", 0.1495, 0.0125, 0.7954], ["O", 0.4923, 0.1271, 0.5418], ["O", 0.1852, 0.9368, 0.6353], ["O", 0.1532, 0.4323, 0.7334], ["O", 0.9411, 0.3018, 0.9618], ["O", 0.7694, 0.4745, 0.7102], ["O", 0.7805, 0.0106, 0.8691], ["O", 0.8192, 0.9339, 0.595], ["O", 0.4152, 0.2003, 0.9151], ["Si", 0.428, 0.6981, 0.8653], ["O", 0.5955, 0.6467, 0.9757], ["O", 0.5803, 0.4375, 0.8132], ["O", 0.4467, 0.8597, 0.6469], ["Ta", 0.3168, 0.708, 0.5325], ["Ta", 0.2936, 0.3688, 0.5965], ["Si", 0.7781, 0.1353, 0.8924], ["Ta", 0.9113, 0.257, 0.8137], ["O", 0.0391, 0.988, 0.5795], ["O", 0.3792, 0.9431, 0.7858], ["Ta", 0.8657, 0.3874, 0.9268], ["O", 0.4098, 0.5623, 0.8568], ["O", 0.5226, 0.9031, 0.5174], ["O", 0.0052, 0.0557, 0.4755], ["O", 0.7668, 0.7486, 0.7262], ["O", 0.3279, 0.1256, 0.4891], ["Ta", 0.0514, 0.9398, 0.6617], ["O", 0.2042, 0.7885, 0.5666], ["Ta", 0.905, 0.0833, 0.5859], ["O", 0.5399, 0.433, 0.6664], ["O", 0.3362, 0.0114, 0.584], ["O", 0.5395, 0.2243, 0.8119], ["O", 0.6372, 0.4003, 0.5504], ["Si", 0.6941, 0.2278, 0.6333], ["O", 0.4061, 0.9374, 0.4499], ["O", 0.2732, 0.5306, 0.9507], ["O", 0.5974, 0.1698, 0.9797], ["O", 0.1695, 0.2842, 0.4768], ["Si", 0.6215, 0.3192, 0.7924], ["O", 0.1544, 0.63, 0.8885], ["O", 0.258, 0.7753, 0.4893], ["Si", 0.0638, 0.2962, 0.5628], ["O", 0.6769, 0.9255, 0.9527], ["Si", 0.4567, 0.8494, 0.6932], ["O", 0.2437, 0.7973, 0.7661], ["Si", 0.1773, 0.122, 0.8243], ["Ta", 0.7567, 0.979, 0.8087], ["O", 0.6548, 0.7764, 0.633], ["O", 0.9269, 0.5632, 0.754], ["Si", 0.5718, 0.7734, 0.5106], ["O", 0.3059, 0.1587, 0.81], ["Si", 0.4689, 0.6344, 0.7361], ["O", 0.5576, 0.1025, 0.4564], ["O", 0.1032, 0.5226, 0.4659], ["O", 0.6443, 0.168, 0.8984], ["O", 0.993, 0.4463, 0.8964], ["Ta", 0.7677, 0.6861, 0.8524], ["O", 0.9091, 0.8608, 0.9631], ["O", 0.2695, 0.4466, 0.6534], ["O", 0.7822, 0.9109, 0.6773], ["O", 0.4312, 0.7168, 0.7009]]}, "structure_after_r2scan": {"lattice_angstrom": [[11.782, 0.0, 0.0], [0.0, 11.782, 0.0], [0.0, 0.0, 34.28]], "sites_fractional": [["Ga", 0.0259, 0.0342, 0.4175], ["In", 0.2491, 0.2674, 0.421], ["Ga", 0.9668, 0.4994, 0.434], ["In", 0.2892, 0.7935, 0.4309], ["Ga", 0.4934, 0.0025, 0.4113], ["In", 0.7154, 0.1914, 0.439], ["Ga", 0.4636, 0.4653, 0.436], ["In", 0.7742, 0.7942, 0.4399], ["As", 0.096, 0.3854, 0.3849], ["As", 0.3782, 0.1385, 0.3782], ["As", 0.1142, 0.8656, 0.3884], ["As", 0.3931, 0.6292, 0.3922], ["As", 0.603, 0.3523, 0.3922], ["As", 0.8822, 0.1466, 0.3854], ["As", 0.6297, 0.8732, 0.3847], ["As", 0.8762, 0.6419, 0.3918], ["Ga", 0.0024, 0.2554, 0.3409], ["In", 0.2422, 0.9943, 0.3432], ["Ga", 0.9967, 0.7446, 0.3441], ["In", 0.2503, 0.5072, 0.3467], ["Ga", 0.5052, 0.2541, 0.3403], ["In", 0.7578, 0.0076, 0.3431], ["Ga", 0.5042, 0.7479, 0.3442], ["In", 0.7429, 0.4959, 0.35], ["As", 0.1151, 0.125, 0.3007], ["As", 0.385, 0.375, 0.3007], ["As", 0.1151, 0.625, 0.3007], ["As", 0.385, 0.875, 0.3007], ["As", 0.6151, 0.125, 0.3007], ["As", 0.885, 0.375, 0.3007], ["As", 0.6151, 0.625, 0.3007], ["As", 0.885, 0.875, 0.3007], ["Ga", 0.0, 0.0, 0.2578], ["In", 0.25, 0.25, 0.2578], ["Ga", 0.0, 0.5, 0.2578], ["In", 0.25, 0.75, 0.2578], ["Ga", 0.5, 0.0, 0.2578], ["In", 0.75, 0.25, 0.2578], ["Ga", 0.5, 0.5, 0.2578], ["In", 0.75, 0.75, 0.2578], ["As", 0.1151, 0.375, 0.2148], ["As", 0.385, 0.125, 0.2148], ["As", 0.1151, 0.875, 0.2148], ["As", 0.385, 0.625, 0.2148], ["As", 0.6151, 0.375, 0.2148], ["As", 0.885, 0.125, 0.2148], ["As", 0.6151, 0.875, 0.2148], ["As", 0.885, 0.625, 0.2148], ["Ga", 0.0, 0.25, 0.1718], ["In", 0.25, 0.0, 0.1718], ["Ga", 0.0, 0.75, 0.1718], ["In", 0.25, 0.5, 0.1718], ["Ga", 0.5, 0.25, 0.1718], ["In", 0.75, 0.0, 0.1718], ["Ga", 0.5, 0.75, 0.1718], ["In", 0.75, 0.5, 0.1718], ["As", 0.1151, 0.125, 0.1289], ["As", 0.385, 0.375, 0.1289], ["As", 0.1151, 0.625, 0.1289], ["As", 0.385, 0.875, 0.1289], ["As", 0.6151, 0.125, 0.1289], ["As", 0.885, 0.375, 0.1289], ["As", 0.6151, 0.625, 0.1289], ["As", 0.885, 0.875, 0.1289], ["Ga", 0.9992, 0.9966, 0.0849], ["In", 0.2463, 0.2519, 0.0862], ["Ga", 0.0033, 0.5016, 0.083], ["In", 0.2511, 0.7451, 0.0841], ["Ga", 0.4993, 0.9962, 0.0876], ["In", 0.7624, 0.2422, 0.0859], ["Ga", 0.5098, 0.4915, 0.0898], ["In", 0.7484, 0.7554, 0.0842], ["As", 0.1224, 0.3717, 0.038], ["As", 0.3805, 0.1169, 0.0453], ["As", 0.1199, 0.8794, 0.0405], ["As", 0.3836, 0.5942, 0.0484], ["As", 0.6369, 0.3861, 0.0466], ["As", 0.8814, 0.1118, 0.0385], ["As", 0.5927, 0.8673, 0.042], ["As", 0.8906, 0.637, 0.0397], ["Ga", 0.0257, 0.2208, 0.9996], ["In", 0.2355, 0.0186, 0.9957], ["Ga", 0.0021, 0.7671, 0.9948], ["In", 0.3147, 0.4338, 0.9991], ["Ga", 0.5131, 0.2484, 0.017], ["In", 0.6987, 0.0245, 0.0019], ["Ga", 0.4825, 0.7125, 0.0016], ["In", 0.7192, 0.5519, 0.0001], ["O", 0.4246, 0.4389, 0.5945], ["O", 0.9373, 0.2239, 0.5773], ["O", 0.9671, 0.7948, 0.6435], ["Ta", 0.7132, 0.4321, 0.4956], ["O", 0.7748, 0.0338, 0.4582], ["O", 0.3024, 0.9718, 0.9399], ["O", 0.1083, 0.7177, 0.9598], ["Ta", 0.4599, 0.029, 0.4938], ["O", 0.5883, 0.5613, 0.734], ["O", 0.1345, 0.1433, 0.9746], ["O", 0.1212, 0.3278, 0.5998], ["O", 0.5819, 0.4777, 0.4713], ["O", 0.5626, 0.6714, 0.8588], ["O", 0.8593, 0.0751, 0.8021], ["O", 0.9584, 0.0497, 0.6436], ["Ta", 0.5583, 0.2548, 0.9322], ["O", 0.5819, 0.3159, 0.7453], ["O", 0.3495, 0.7595, 0.8333], ["Ta", 0.0168, 0.4341, 0.7703], ["O", 0.2757, 0.3464, 0.543], ["Ta", 0.3268, 0.0607, 0.8976], ["Ta", 0.7514, 0.5812, 0.7454], ["O", 0.8444, 0.2155, 0.8685], ["Ta", 0.379, 0.0975, 0.7041], ["Ta", 0.5808, 0.4099, 0.5982], ["O", 0.3683, 0.7156, 0.9035], ["O", 0.9159, 0.633, 0.8506], ["O", 0.9468, 0.3948, 0.822], ["O", 0.7434, 0.2729, 0.7976], ["O", 0.3713, 0.5084, 0.7312], ["O", 0.6473, 0.7341, 0.4739], ["O", 0.8307, 0.0663, 0.9289], ["O", 0.0538, 0.3835, 0.5301], ["Ta", 0.8082, 0.806, 0.6268], ["O", 0.7613, 0.1239, 0.6126], ["O", 0.3518, 0.9146, 0.7079], ["O", 0.0774, 0.9037, 0.7142], ["O", 0.5571, 0.9711, 0.5953], ["Ta", 0.4482, 0.0948, 0.5948], ["O", 0.4207, 0.0058, 0.8582], ["O", 0.7721, 0.7666, 0.8947], ["Si", 0.7105, 0.8577, 0.7144], ["Ta", 0.528, 0.8167, 0.5997], ["O", 0.6385, 0.5584, 0.5981], ["O", 0.5739, 0.8642, 0.7075], ["O", 0.1893, 0.0736, 0.8683], ["O", 0.1137, 0.1699, 0.5407], ["Ta", 0.04, 0.5332, 0.8586], ["Ta", 0.1793, 0.9276, 0.5727], ["O", 0.2459, 0.5522, 0.5294], ["O", 0.0624, 0.1844, 0.8189], ["O", 0.7047, 0.3297, 0.9353], ["Ta", 0.556, 0.4889, 0.86], ["O", 0.8227, 0.6791, 0.5919], ["Ta", 0.2801, 0.4037, 0.704], ["O", 0.7273, 0.2763, 0.4906], ["O", 0.3452, 0.2597, 0.7048], ["O", 0.1632, 0.0973, 0.4333], ["Ta", 0.2025, 0.9294, 0.7467], ["O", 0.5229, 0.3822, 0.8968], ["O", 0.1776, 0.9645, 0.5192], ["Ta", 0.1566, 0.1056, 0.4911], ["Ta", 0.2488, 0.6699, 0.9398], ["O", 0.7456, 0.9338, 0.7512], ["O", 0.4492, 0.6934, 0.7722], ["O", 0.7716, 0.8054, 0.8184], ["Ta", 0.1866, 0.4233, 0.498], ["O", 0.3406, 0.7374, 0.978], ["O", 0.4396, 0.0752, 0.6549], ["Si", 0.3554, 0.7835, 0.7878], ["Si", 0.871, 0.9925, 0.4883], ["O", 0.1127, 0.5114, 0.8085], ["O", 0.3263, 0.4107, 0.4575], ["O", 0.6311, 0.7336, 0.5523], ["O", 0.4539, 0.6748, 0.5053], ["O", 0.7298, 0.5942, 0.7983], ["O", 0.7599, 0.5543, 0.5313], ["O", 0.5943, 0.9852, 0.8091], ["O", 0.7128, 0.349, 0.6326], ["O", 0.4111, 0.7408, 0.5744], ["O", 0.9508, 0.2898, 0.7603], ["Ta", 0.4482, 0.0639, 0.8046], ["O", 0.834, 0.5168, 0.9545], ["Ta", 0.8006, 0.9005, 0.9257], ["O", 0.3341, 0.2122, 0.6071], ["O", 0.712, 0.5243, 0.8743], ["O", 0.8544, 0.0452, 0.5321], ["O", 0.877, 0.8568, 0.4835], ["O", 0.5616, 0.2228, 0.6079], ["O", 0.836, 0.4623, 0.4612], ["Ta", 0.6381, 0.3576, 0.6953], ["O", 0.4723, 0.0893, 0.7467], ["O", 0.4539, 0.3315, 0.9743], ["O", 0.6589, 0.2004, 0.6796], ["Si", 0.7185, 0.6275, 0.5673], ["O", 0.2287, 0.0754, 0.7234], ["O", 0.1425, 0.9871, 0.7938], ["O", 0.4867, 0.1136, 0.5408], ["O", 0.1752, 0.9298, 0.6339], ["O", 0.1431, 0.4108, 0.732], ["O", 0.9334, 0.2975, 0.9642], ["O", 0.761, 0.4521, 0.7095], ["O", 0.7674, 0.9906, 0.8667], ["O", 0.8058, 0.9187, 0.5926], ["O", 0.4112, 0.1838, 0.914], ["Si", 0.4204, 0.6796, 0.8627], ["O", 0.5926, 0.6407, 0.9752], ["O", 0.5752, 0.4149, 0.8129], ["O", 0.437, 0.8384, 0.6438], ["Ta", 0.3074, 0.6949, 0.5306], ["Ta", 0.2829, 0.3543, 0.5962], ["Si", 0.77, 0.1158, 0.8894], ["Ta", 0.9009, 0.2326, 0.8116], ["O", 0.0259, 0.9723, 0.579], ["O", 0.3735, 0.921, 0.7833], ["Ta", 0.8577, 0.3848, 0.9297], ["O", 0.4033, 0.544, 0.8542], ["O", 0.5189, 0.8877, 0.5162], ["O", 0.9965, 0.0463, 0.4739], ["O", 0.7514, 0.7258, 0.7242], ["O", 0.3203, 0.1059, 0.4894], ["Ta", 0.0402, 0.9268, 0.6595], ["O", 0.1962, 0.775, 0.5656], ["Ta", 0.8928, 0.0695, 0.585], ["O", 0.527, 0.4178, 0.6658], ["O", 0.3259, 0.9962, 0.5807], ["O", 0.5282, 0.2028, 0.8106], ["O", 0.6271, 0.3843, 0.5489], ["Si", 0.6812, 0.2125, 0.6328], ["O", 0.4027, 0.9264, 0.4486], ["O", 0.2692, 0.5204, 0.9501], ["O", 0.5967, 0.1615, 0.979], ["O", 0.1649, 0.2705, 0.4766], ["Si", 0.611, 0.297, 0.7911], ["O", 0.1436, 0.6112, 0.8869], ["O", 0.2487, 0.7629, 0.4876], ["Si", 0.0546, 0.2807, 0.5616], ["O", 0.6719, 0.9139, 0.9528], ["Si", 0.4499, 0.8295, 0.6901], ["O", 0.2383, 0.7748, 0.7626], ["Si", 0.1692, 0.1001, 0.8217], ["Ta", 0.7482, 0.9573, 0.8067], ["O", 0.6483, 0.7626, 0.6308], ["O", 0.9167, 0.5442, 0.7527], ["Si", 0.5642, 0.7566, 0.5085], ["O", 0.297, 0.1366, 0.8068], ["Si", 0.4618, 0.6127, 0.7339], ["O", 0.5517, 0.094, 0.4559], ["O", 0.0933, 0.5097, 0.4657], ["O", 0.6379, 0.1527, 0.8971], ["O", 0.9792, 0.4301, 0.8952], ["Ta", 0.7593, 0.6689, 0.8516], ["O", 0.9033, 0.849, 0.9621], ["O", 0.2581, 0.4305, 0.6526], ["O", 0.7823, 0.8886, 0.6762], ["O", 0.4297, 0.696, 0.6984]]}, "definitions": "The barrier for holes is the channel's valence edge less the insulator's, and that for electrons is the insulator's conduction edge less the channel's. By our own rule, the glass's valence edge passes over one filled level for every 20 anions, which in oxides usually puts it 0.2 to 0.7 eV under the highest, and with nitrogen can put it further. Its conduction edge passes over up to as many empty levels that are spread over fewer than ten atoms.", "run_times": ["r²SCAN and HSE06 on the channel's crystal in our DFT code (8 atoms): 279 s on 16 vCPUs (AMD EPYC).", "melt, quench and vibrations of the glass with PET-MAD, 6 runs (104 atoms): 1,249 to 1,874 s each on 4 vCPUs (AMD EPYC, Intel Xeon).", "r²SCAN relaxation of the glass in our DFT code, 6 runs (104 atoms): 142 to 403 s each on 16 vCPUs (AMD EPYC, Intel Xeon).", "levels of the glass in our DFT code, once with HSE06 and twice with dielectric-dependent PBE0, 6 runs (104 atoms): 232 to 567 s each on 16 vCPUs (AMD EPYC, Intel Xeon).", "melt and quench of the insulator on the channel with PET-MAD, 10 runs (244 atoms): 853 to 1,326 s each on 16 vCPUs (AMD EPYC, Intel Xeon).", "r²SCAN relaxation of the stack in our DFT code, 10 runs (244 atoms): 240 to 508 s each on 16 vCPUs (AMD EPYC, Intel Xeon)."]}